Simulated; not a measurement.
{"formula": "CaYbBr4", "space_group": "Cmmm", "property": "refractive index and optical absorption", "method": {"name": "r²SCAN with spin–orbit coupling, by independent particles, with the shift that would give HSE06's gap without the coupling, and without excitons, local fields or phonons", "program": "dft", "known_error": "We have no test on compounds of ytterbium, and in our tests on 54 other crystals with direct gaps over 1.2 eV, it missed the refractive index measured below the gap by 3% on average."}, "notes": ["Each transition is smeared by 0.1 eV, which limits how well an onset is placed.", "HSE06 puts ytterbium's filled 4f levels too high, so a gap that starts from them is too narrow, and far too narrow with the coupling.", "The remaining notes are on the crystal's structure and ground state.", "r²SCAN binds trivalent Yb too weakly, by about 0.6 eV for each Yb atom beyond its usual error, and divalent YbCl₂ by 0.4, in our tests against measurement.", "r²SCAN puts ytterbium's filled 4f states too high, so the real gap may be much wider than r²SCAN's.", "With spin–orbit coupling a gap in r²SCAN+rVV10 is usually too narrow, so it needn't be nearer the real one than the gap without."], "caution": "Some of these results are doubtful; see the notes after them.", "structure": {"cell": {"a": 9.579, "b": 9.564, "c": 4.309}, "sites": [["Ca", "2a", 0, 0, 0], ["Yb", "2c", 0.5, 0, 0.5], ["Br", "4g", 0.3009, 0, 0], ["Br", "4j", 0, 0.1995, 0.5]], "relaxed_in": "r²SCAN+rVV10", "starting_structure": "a calculated one from the Open Quantum Materials Database"}, "values": {"refractive_index_at_long_wavelengths": 1.76, "electronic_permittivity": 3.11, "refractive_index_at_589_nm": 1.81, "refractive_index_at_589_nm_by_polarisation": {"along a": 1.79, "along b": 1.81, "along c": 1.85}, "birefringence_at_long_wavelengths": 0.044, "birefringence_at_589_nm": 0.061, "abbe_number": 14, "onset_of_direct_absorption_at_1_per_μm_eV": 2.85, "onset_above_band_gap_eV": 0.04, "onset_of_direct_absorption_at_10_per_μm_eV": 3.43, "direct_absorption_at_589_nm_per_μm": 0, "efficiency_of_an_ideal_solar_cell_0.5_μm_thick_by_direct_absorption_percent": 6.2}, "ground_state": {"method": "r²SCAN+rVV10", "program": "dft", "energy_above_hull_meV_per_atom": 18, "magnetic_order": "none"}, "notes_on_the_results": {"notes": ["The shift to HSE06's gap, of 2.27 eV, is probably set by d or f levels. It would then be false for the other transitions, and this spectrum far from the real one.", "Every transition is moved up by 2.27 eV, which without the coupling would make the least direct gap 3.35 eV, as in HSE06. The coupling narrows r²SCAN's least direct gap by 0.54 eV, to 0.54 eV, which the shift makes 2.81 eV. It narrows r²SCAN's band gap by 0.54 eV, and the same change turns the 3.35 eV in HSE06 into 2.81 eV.", "Some polarisation reaches 1 per μm at 2.81 eV, and at 3.15 eV all of them do, a spread of 0.34 eV. By axis, it is first reached at 3.15 eV along a, 2.84 eV along b and 2.81 eV along c.", "Up to 10 eV, the mean ε₂, smoothed by 0.1 eV, has peaks of 1.2 at 3.5 eV, 0.67 at 4.9 eV and 4.5 at 8.8 eV.", "Sunlight (AM1.5G) offers 3.0 mA/cm² above the band gap of 2.81 eV, of which a film 500 nm thick on a mirror, with no reflection at its front, absorbs 2.7. With only the radiative loss of a perfect absorber with that gap, a film's efficiency would be 6.2%. That is as uncertain as the absorption near the edge.", "Without the coupling, by the same functional and shift, absorption would reach 1 per μm at 3.41 eV, which is 0.06 eV above its band gap of 3.35 eV; the spread between polarisations would be 0.31 eV; the index at 589 nm would be 1.78; the Abbe number would be 24.7; a film's efficiency would be 1.6%.", "The shift exceeds the unshifted direct gap with the coupling, so the strength of the absorption near the edge is uncertain. r²SCAN misplaces the f levels of Yb, so the transitions from or to them are unreliable.", "The remaining notes are on the crystal's structure and ground state.", "Another structure of this formula, one from OQMD in space group C2/m, lies 17 meV per atom below the crystal."]}, "run_times": {"this_property": ["r²SCAN single point, 2 runs (6 atoms): 3 s (48 k-points) and 6 s (192 k-points) on 4 vCPUs (AMD EPYC).", "r²SCAN single point with band energies, 2 runs (6 atoms, 48 k-points): 4 s (bands at 4 k-points) and 6 s (bands at 68 k-points) on 4 vCPUs (AMD EPYC).", "HSE06 single point with band energies (6 atoms, 105 k-points, bands at 6 k-points): 94 s on 16 vCPUs (Intel Xeon).", "r²SCAN+SOC single point with band energies (6 atoms, 48 k-points, with a search for the band edges over many further k-points): 3 s on 16 vCPUs (AMD EPYC).", "r²SCAN+SOC single point with independent-particle optics (6 atoms, 216 k-points, 5,832-point k-mesh for the optics, 90 empty bands): 11 min on 32 vCPUs (AMD EPYC).", "r²SCAN single point with independent-particle optics (6 atoms, 216 k-points, 5,832-point k-mesh for the optics, 76 bands): 68 s on 16 vCPUs (Intel Xeon).", "r²SCAN single point with independent-particle optics (6 atoms, 80 k-points, 20-point k-mesh for the optics, 76 bands, k·p interpolation between the k-points): 25 s on 4 vCPUs (AMD EPYC).", "Together these used 6.7 vCPU-hours."]}}